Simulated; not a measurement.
{"formula": "ScInF6", "space_group": "R-3", "property": "electric field gradients and quadrupole couplings", "method": {"name": "r²SCAN", "program": "dft", "known_error": "In our tests on 74 crystals, 83 quadrupole couplings of various elements lay typically 10% from the measured ones, and within 25% four times in five, though small ones can be far off."}, "notes": ["The gradients are for atoms at rest. Vzz is the tensor's principal value of largest size. A coupling is the size of eQVzz/h, for the isotope's tabulated quadrupole moment Q (Stone, IAEA, INDC(NDS)-0833, 2021).", "Spin–orbit coupling is left out, which can move the gradients at and beside In. In our tests it moved some heavy elements' by next to nothing, and Bi's in Bi₂Se₃ by over half.", "The remaining notes are on the crystal's structure and ground state.", "The gap of a halide in r²SCAN is typically 25 to 35% too narrow, by our tests."], "values": {"sites": {"Sc": {"Vzz_1e21_V_per_m2": -0.33, "asymmetry": 0.0, "isotope": "45Sc", "quadrupole_coupling_size_MHz": 1.74, "highest_NQR_line_MHz": 0.373}, "In": {"Vzz_1e21_V_per_m2": -0.65, "asymmetry": 0.0, "Vzz_axis": "along c", "isotope": "115In", "quadrupole_coupling_size_MHz": 12.0, "highest_NQR_line_MHz": 2.01}, "F": {"Vzz_1e21_V_per_m2": 9.28, "asymmetry": 0.12}}}, "structure": {"cell": {"a": 5.452, "c": 14.249}, "sites": [["Sc", "3a", 0, 0, 0], ["In", "3b", 0, 0, 0.5], ["F", "18f", 0.0052, 0.4027, 0.7487]], "relaxed_in": "r²SCAN", "starting_structure": "a calculated one, made by putting other elements into a structure from the Materials Project or the Crystallography Open Database and relaxing it with the learned potential PET-OMat"}, "ground_state": {"method": "r²SCAN", "program": "dft", "energy_above_hull_meV_per_atom": 1, "magnetic_order": "none"}, "notes_on_the_results": {"notes": ["By Löwdin's projections, In's p orbital along the axis of Vzz holds 0.31 electrons, and the two across it 0.31 each on average. These counts move charge from anions to cations, so they compare only between sites with like neighbours, and to about 0.03 electron. In our tests an imbalance of under 0.2 electron followed the gradient poorly."]}, "run_times": {"this_property": ["r²SCAN single point with electric field gradients (8 atoms, 7×7×7 k-mesh): 8 s on 4 vCPUs (AMD EPYC).", "r²SCAN single point (8 atoms, 7×7×7 k-mesh): 8 s on 4 vCPUs (AMD EPYC).", "Together these used 64 vCPU-seconds."]}}